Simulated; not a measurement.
{"formula": "BaSr6Ca6", "space_group": "P6/mmm", "property": "relaxed structure and formation energy", "method": {"name": "r²SCAN", "program": "dft", "known_error": "On alloys and other crystals with few anions or none in our tests, it missed measured formation enthalpies by 0.05 eV per atom and volumes by 1.5% on average. Its competing phases and elements may have used any of our builds. Put on one zero, their energies agreed within 0.13 meV per atom in nine of ten, but about one magnetic run in fifty ended in another state."}, "notes": ["A learned potential took the relaxation's first steps, and DFT finished it. No distortion of lower symmetry was looked for, except any that an order of spins or orbitals brings, so the crystal may be unstable against one.", "The hull is built from a list of measured and predicted phases of these elements, in the same method. Most of those were relaxed by a learned potential and then loosely by DFT, which in a few left the potential's cell as it was.", "The states at the Fermi level are averaged over about 0.1 eV.", "A label such as Sr1 counts that element's sites, in the structure's order.", "The formation energy is relative to bcc Ba, fcc Sr (ferromagnetic in r²SCAN, unlike the real metal; the moments lower that metal by about 8 meV per Sr atom) and fcc Ca.", "Our list of phases has no other structure of this formula, so none was compared."], "caution": "Some of these results are doubtful; see the notes after them.", "structure": {"cell": {"a": 7.66, "c": 13.669}, "sites": [["Ba", "1a", 0, 0, 0], ["Sr", "2c", "1/3", "2/3", 0], ["Sr", "2d", "1/3", "2/3", 0.5], ["Sr", "2e", 0, 0, 0.3503], ["Ca", "6i", 0.5, 0, 0.2413]], "relaxed_in": "r²SCAN", "before_relaxation": {"source": "a calculated one from the Alexandria database", "space_group": "P6/mmm", "cell": {"a": 7.522, "c": 13.67}, "sites": [["Ba", "1a", 0, 0, 0], ["Sr", "2c", "1/3", "2/3", 0], ["Sr", "2d", "1/3", "2/3", 0.5], ["Sr", "2e", 0, 0, 0.3536], ["Ca", "6i", 0.5, 0, 0.242]]}}, "values": {"formation_energy_eV_per_atom": 0.058, "energy_above_hull_meV_per_atom": 67, "cohesive_energy_eV_per_atom": 1.89, "band_gap_eV": 0.0, "states_at_fermi_level_per_eV_per_atom": 1.27, "unenhanced_sommerfeld_coefficient_mJ_per_K2_per_mol_of_atoms": 2.99, "density_g_per_cm3": 2.16, "volume_Å3_per_atom": 53.43, "magnetic_order": "antiferromagnetic", "kind_of_order_is_decided_in_this_method": true, "net_moment_μB_per_formula_unit": 0.0, "dimensions_of_bonding": 3, "is_polar": false, "nearest_neighbours_Å": {"Ca–Ca": 3.83, "Sr–Ca": 3.97, "Sr–Sr": 4.09, "Ba–Sr": 4.42}, "neighbours": {"Ba": "8 Sr (6 at 4.42 and 2 at 4.79 Å)", "Sr1": "6 Ca at 3.97 Å, 3 Ba at 4.42 Å and 3 Sr at 4.42 Å", "Sr2": "6 Ca at 4.17 Å and 3 Sr at 4.42 Å", "Sr3": "1 Sr at 4.09 Å, 6 Ca at 4.11 Å and 1 Ba at 4.79 Å", "Ca": "4 Ca at 3.83 Å and 6 Sr (2 at 3.97, 2 at 4.11 and 2 at 4.17 Å)"}, "lowest_mixture_of_other_formulas": [{"formula": "Sr2Ca", "space_group": "P-3m1", "share_of_atoms": 0.675, "formation_energy_eV_per_atom": -0.01, "structure_is_from": "our own calculations"}, {"formula": "Ca", "share_of_atoms": 0.237}, {"formula": "Ba13Sr2", "space_group": "P-1", "share_of_atoms": 0.089, "formation_energy_eV_per_atom": -0.022, "structure_is_from": "Alexandria"}], "energy_above_that_mixture_meV_per_atom": 67}, "notes_on_the_results": {"notes": ["DFT often gives a metal weak moments that the real one lacks, so this one's may not be real.", "In its magnetic order, a distortion strains the crystal by up to 0.5% and shifts atoms by up to 0.02 Å, which is averaged out in the structure that is given."]}, "run_times": {"relaxation_and_ground_state": ["The learned potential PET-MAD, first guess at the structure, which DFT may not use (13 atoms): 18 s on 4 vCPUs (AMD EPYC).", "r²SCAN single point, 3 runs (13 atoms): from 14 s (75 k-points, light settings) to 55 s (75 k-points, spin-polarised, light settings) on 4 vCPUs (AMD EPYC), summing to 1.8 min.", "r²SCAN single point, 7 runs (spin-polarised, light settings): from 23 s (13 atoms, 108 k-points) to 84 s (26 atoms, 72 k-points) on 16 vCPUs (AMD EPYC), summing to 5.5 min.", "r²SCAN relaxation, 6 runs (spin-polarised): from 35 s (13 atoms, 75 k-points, 5 steps) to 2.6 min (26 atoms, 96 k-points, 2 steps) on 16 vCPUs (AMD EPYC), summing to 8.8 min.", "r²SCAN single point with band energies (26 atoms, 96 k-points, bands at 44 k-points, spin-polarised): 4.0 min on 16 vCPUs (AMD EPYC).", "Together these used 5.0 vCPU-hours."]}}